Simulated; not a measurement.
{"formula": "RbTi2(PO4)3", "space_group": "R-3c", "property": "relaxed structure and ground state", "method": {"name": "optB86b-vdW", "program": "VASP 6.6.1", "in_general": "The crystal is relaxed with density functional theory in VASP, a plane-wave PAW code, using optB86b-vdW, a nonlocal van der Waals functional, with spin. DFT starts from a learned potential's guess (PET-MAD or PET-OMat) where that lies near the starting structure, and from the starting structure too where the guess goes far. A few collinear magnetic orders are tried wherever a moment survives, and the relaxation keeps the starting symmetry unless such an order lowers it. All this is at 0 K, for perfectly ordered crystals, without zero-point energy, spin–orbit coupling or a Hubbard U. VASP gives the energies, forces and stresses, and our own optimiser moves the atoms and the cell, with the stress corrected for the finite cutoff."}, "structure": {"cell": {"a": 8.344, "c": 23.788}, "sites": [["Rb", "6b", 0, 0, 0], ["Ti", "12c", 0, 0, 0.1511], ["P", "18e", 0.2783, 0, 0.25], ["O", "36f", 0.0321, 0.2012, 0.8976], ["O", "36f", 0.069, 0.2132, 0.1995]], "relaxed_in": "optB86b-vdW", "starting_structure": "a measured one from the Crystallography Open Database", "before_relaxation": {"space_group": "R-3c", "cell": {"a": 8.29, "c": 23.53}, "sites": [["Rb", "6b", 0, 0, 0], ["Ti", "12c", 0, 0, 0.1514], ["P", "18e", 0.2804, 0, 0.25], ["O", "36f", 0.0304, 0.2008, 0.8982], ["O", "36f", 0.0657, 0.2126, 0.1993]]}}, "values": {"volume_Å3_per_atom": 13.28, "density_g_per_cm3": 3.24, "formation_energy_eV_per_atom": -2.686, "band_gap_eV": 2.8, "least_direct_gap_eV": 2.82, "magnetic_order": "none"}, "measured": ["Measured at 295 K: a = 8.290 Å and c = 23.530 Å (Duhlev, Acta Crystallographica C, 1994; COD 2010095). The relaxed volume is 2.4% larger. In the measured cell, the relaxed fractional coordinates put every atom within 0.03 Å of its measured place."], "notes_on_the_results": {"notes": ["Relaxed RbTi₂(PO₄)₃: space group R-3c, 36 atoms in the primitive cell, 13.28 Å³ per atom, 3.24 g/cm³", "Neighbours: Rb has 12 O (6 at 2.89 and 6 at 3.38 Å) [6 more O at 4.03 Å]. Ti has 6 O at 1.95 Å [TiO₆ octahedron, angles 86 to 97°]. P has 4 O at 1.54 Å. O1 has 1 P at 1.54 Å, 1 Ti at 1.95 Å (P–O–Ti 160°) and 1 Rb at 2.89 Å. O2 has 1 P at 1.54 Å, 1 Ti at 1.95 Å (P–O–Ti 142°) and 1 Rb at 3.38 Å. The shortest Rb–Ti distance is 3.59 Å and Rb–P 3.63 Å.", "Formation energy: −2.686 eV per atom, from bcc Rb (space group Im-3m), ω-Ti (space group P6/mmm; optB86b-vdW puts this form 11 meV per atom lower than hcp Ti), black P (space group Cmce; measured enthalpies usually start from red P or else from white P, which lies higher) and O₂ molecules.", "Magnetism: no moments survive from a start with parallel spins.", "Band gap (optB86b-vdW): 2.80 eV, indirect, from Γ to a point near k = (0, 0, 0.86). At their nearest, the two edges' k-points lie 0.23 Å⁻¹ apart. The least direct gap is 2.82 eV, at a point near k = (0, 0, 0.6). Here k is in the reciprocal axes of the conventional cell."]}, "run_times": {"this_calculation": ["The learned potential PET-MAD, first guess at the structure, which DFT may not use (36 atoms): 12 s on 4 vCPUs (Intel Xeon).", "VASP, optB86b-vdW single point, 2 runs (36 atoms): 2.9 min (16 k-points, spin-polarised, light settings) and 24 min (50 k-points) on 32 vCPUs.", "The learned potential PET-OMat, finite-difference Hessian to precondition DFT's relaxation (36 atoms): 12 s on 4 vCPUs (AMD EPYC).", "VASP, optB86b-vdW relaxation (36 atoms, 16 k-points, 3 steps): 3.5 min on 32 vCPUs (Intel Xeon).", "VASP, optB86b-vdW single point with band energies (36 atoms, 25 k-points, bands at 53 k-points): 26 min on 32 vCPUs (AMD EPYC).", "Together these used 30 vCPU-hours."]}}